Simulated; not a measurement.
{"formula": "La4RuIn12", "space_group": "Im-3m", "property": "relaxed structure and formation energy", "method": {"name": "r²SCAN", "program": "dft", "known_error": "On alloys and other crystals with few anions or none in our tests, it missed measured formation enthalpies by 0.05 eV per atom and volumes by 1.5% on average. Its competing phases and elements may have used any of our builds. Put on one zero, their energies agreed within 0.13 meV per atom in nine of ten, but about one magnetic run in fifty ended in another state."}, "notes": ["A learned potential took the relaxation's first steps, and DFT finished it. No distortion of lower symmetry was looked for, except any that an order of spins or orbitals brings, so the crystal may be unstable against one.", "The hull is built from a list of measured and predicted phases of these elements, in the same method. Most of those were relaxed by a learned potential and then loosely by DFT, which in a few left the potential's cell as it was.", "In our tests the cohesive energies of 22 transition metals missed by 0.4 eV per atom on average, and a compound carries its elements' errors in proportion.", "The states at the Fermi level are averaged over about 0.1 eV.", "A label such as In1 counts that element's sites, in the structure's order.", "The formation energy is relative to double hcp La, hcp Ru and tetragonal In.", "Our list of phases has no other structure of this formula, so none was compared."], "values": {"formation_energy_eV_per_atom": -0.57, "energy_above_hull_meV_per_atom": 0, "cohesive_energy_eV_per_atom": 3.56, "band_gap_eV": 0.0, "states_at_fermi_level_per_eV_per_atom": 0.6, "unenhanced_sommerfeld_coefficient_mJ_per_K2_per_mol_of_atoms": 1.42, "density_g_per_cm3": 7.69, "volume_Å3_per_atom": 25.84, "magnetic_order": "none", "dimensions_of_bonding": 3, "is_polar": false, "nearest_neighbours_Å": {"Ru–In": 2.68, "In–In": 3.19, "La–In": 3.39}, "neighbours": {"La": "12 In (6 at 3.39 and 6 at 3.40 Å) [cuboctahedron]", "Ru": "6 In at 2.68 Å [octahedron]", "In1": "8 In (4 at 3.19 and 4 at 3.39 Å) and 4 La at 3.39 Å [cuboctahedron]", "In2": "1 Ru at 2.68 Å, 4 In at 3.19 Å and 4 La at 3.40 Å"}, "lowest_mixture_of_other_formulas": [{"formula": "LaIn3", "space_group": "P6_3/mmc", "share_of_atoms": 0.706, "formation_energy_eV_per_atom": -0.598, "structure_is_by_analogy": true}, {"formula": "LaRuIn2", "space_group": "Cmcm", "share_of_atoms": 0.157, "formation_energy_eV_per_atom": -0.518, "structure_is_from": "OQMD"}, {"formula": "LaRuIn5", "space_group": "P4/mmm", "share_of_atoms": 0.137, "formation_energy_eV_per_atom": -0.435, "structure_is_from": "OQMD"}], "energy_above_that_mixture_meV_per_atom": -7}, "structure": {"cell": {"a": 9.578}, "sites": [["La", "8c", 0.25, 0.25, 0.25], ["Ru", "2a", 0, 0, 0], ["In", "12d", 0.25, 0, 0.5], ["In", "12e", 0.2795, 0, 0]], "relaxed_in": "r²SCAN", "before_relaxation": {"source": "a guess, made by putting other elements into another crystal's structure, and relaxing or resizing it with learned potentials", "space_group": "Im-3m", "cell": {"a": 9.522}, "sites": [["La", "8c", 0.25, 0.25, 0.25], ["Ru", "2a", 0, 0, 0], ["In", "12d", 0.25, 0, 0.5], ["In", "12e", 0.2812, 0, 0]]}}, "notes_on_the_results": {"notes": ["The relaxed crystal is itself among the listed phases, one built by analogy with a form of La₄NiIn₁₂.", "No lower state came from starting with parallel or opposed spins. The first, coarse run had moments, which died in the relaxation."]}, "run_times": {"relaxation_and_ground_state": ["The learned potential PET-MAD, first guess at the structure, which DFT may not use (17 atoms): 22 s on 4 vCPUs (AMD EPYC).", "r²SCAN single point, 6 runs (17 atoms): from 13 s (5×5×5 k-mesh, light settings) to 25 s (5×5×5 k-mesh, spin-polarised, light settings) on 4 vCPUs (AMD EPYC), summing to 1.8 min.", "r²SCAN single point, 3 runs: from 10 s (17 atoms, 8×8×8 k-mesh) to 31 s (34 atoms, 64 k-points, spin-polarised, light settings) on 16 vCPUs (AMD EPYC), summing to 55 s.", "r²SCAN relaxation, 2 runs (17 atoms, 5×5×5 k-mesh, spin-polarised, 5 steps): 21 s each on 16 vCPUs (AMD EPYC).", "r²SCAN single point with band energies (17 atoms, 5×5×5 k-mesh, bands at 29 k-points): 14 s on 16 vCPUs (AMD EPYC).", "Together these used 38 vCPU-minutes."]}}